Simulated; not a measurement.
{"formula": "Ba2YCu2InO7", "space_group": "P4/mmm", "property": "magnetic ground state among collinear orders", "method": {"name": "r²SCAN", "program": "dft", "known_error": "On insulators without a U in our tests, it told rightly whether a magnet has a net moment or is an antiferromagnet in 124 of 135, missed measured ordered moments by 0.4 μB on average, and gave an order to 9 of 22 that really have none. Its competing phases and elements may have used one too. Put on one zero, their energies agreed within 0.13 meV per atom in nine of ten, but about one magnetic run in fifty ended in another state."}, "notes": ["The moments are spins alone, and a site's is that within a sphere whose radius is about 0.4 of its atom's shortest bond.", "r²SCAN binds monovalent Cu in oxides too weakly against divalent Cu and the metal, by about 0.1 eV for each Cu atom in our test against measurement. So it makes Cu₂O unstable against CuO and Cu, though the real one is stable."], "caution": "Some of these results are doubtful; see the notes after them.", "structure": {"cell": {"a": 3.813, "c": 12.668}, "sites": [["Ba", "2g", 0, 0, 0.2931], ["Y", "1a", 0, 0, 0], ["Cu", "2h", 0.5, 0.5, 0.1255], ["In", "1d", 0.5, 0.5, 0.5], ["O", "1b", 0, 0, 0.5], ["O", "2h", 0.5, 0.5, 0.3414], ["O", "4i", 0, 0.5, 0.1133]], "relaxed_in": "r²SCAN", "starting_structure": "a calculated one from the Open Quantum Materials Database"}, "values": {"magnetic_order": "antiferromagnetic", "kind_of_order_is_decided_in_this_method": true, "net_moment_μB_per_formula_unit": 0.0, "site_moments_μB": {"Cu": [0.48, -0.48]}, "list_of_orders": [{"order": "the ground state's order (spins opposed in all of the Cu–Cu pairs at 3.19 Å, all at 3.81 Å and all at 9.51 Å)", "energy_meV_per_magnetic_atom": -49}, {"order": "spins opposed in all of the Cu–Cu pairs at 3.19 Å, all at 3.81 Å and none at 9.51 Å", "energy_meV_per_magnetic_atom": -49}, {"order": "spins opposed in none of the Cu–Cu pairs at 3.19 Å, all at 3.81 Å and all at 9.51 Å", "energy_meV_per_magnetic_atom": -42}, {"order": "spins opposed in none of the Cu–Cu pairs at 3.19 Å, all at 3.81 Å and none at 9.51 Å", "energy_meV_per_magnetic_atom": -42}, {"order": "parallel spins (0.1 μB on Cu)", "energy_meV_per_magnetic_atom": 0}]}, "ground_state": {"method": "r²SCAN", "program": "dft", "energy_above_hull_meV_per_atom": 56}, "notes_on_the_results": {"notes": ["By their coarse meshes of k-points, the list's energies can be several meV off.", "Spins are opposed in all of the Cu–Cu pairs at 3.18 Å and in all at 3.81 Å. The spins form (112) layers 1.2 Å apart, two up and two down. The pairs that O bridges at over 140° are Cu–O–Cu at 3.81 Å (171°), all opposed.", "This is the lowest state found from 15 collinear starts. The list's distances and energies, per Cu, are from rougher runs with fewer k-points, on the structure relaxed from parallel spins. With the two compared states relaxed and with the full k-points, this state lies 53 meV per Cu below the state without moments. In the list, the states at −42 and 0 are metals.", "Without a U, the gap in r²SCAN of a compound with moments on an open d shell can be several times too narrow."]}}